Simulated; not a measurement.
{"formula": "CuN3", "space_group": "I4_1/amd", "property": "the electronic permittivity and Born charges in a chosen functional, on the same structure", "method": {"name": "the electrons' response, starting from the crystal as relaxed in r²SCAN", "program": "our DFT code", "settings": {"functional": "r2scan"}, "run_in": "r²SCAN", "as_run": ["Our DFT code calculated the response to a field by perturbation theory in r²SCAN, on the structure from r²SCAN."], "by_quantity": ["birefringence: r²SCAN, on the structure from r²SCAN, of the electrons alone, at long wavelengths; in size", "electronic permittivity: r²SCAN, on the structure from r²SCAN", "refractive index: r²SCAN, on the structure from r²SCAN, of the electrons alone, at long wavelengths"], "in_general": "Perturbation theory in the chosen functional, with no U, gives the electrons' response to a uniform field, with local fields and exchange and correlation. The structure and magnetic order stay the ground state's, so a difference between functionals is the electrons' alone. Against about 20 crystals' measurements, the mean permittivity in PBEsol was typically 10% high, in r²SCAN 4% high and in HSE06 2% off, more at narrow gaps. Our DFT code, or in a repeat VASP, gives the permittivity and the Born charges, and our own scripts impose the crystal's symmetry and the charges' sum rule, and take square roots for the indices."}, "notes": ["Our DFT code calculated the response to a field by perturbation theory in r²SCAN, on the structure from r²SCAN."], "values": {"electronic_permittivity_in_r²SCAN": 5.46, "refractive_index_in_r²SCAN": 2.336, "birefringence_in_r²SCAN": 0.971}, "structure": {"origin_choice": 2, "cell": {"a": 8.355, "c": 5.779}, "sites": [["Cu", "8c", 0, 0, 0], ["N", "8d", 0, 0, 0.5], ["N", "16h", 0, 0.0562, 0.6864]], "relaxed_in": "r²SCAN", "starting_structure": "a measured one from the Crystallography Open Database"}, "notes_on_the_results": {"notes": ["Electronic permittivity ε∞, with the ions held: 3.87 in the plane of a and b and 8.63 along c, with a mean of 5.46. Well below the gap and above the vibrations, the mean gives a refractive index of 2.336, and the birefringence is 0.971, with the higher index for a field along c.", "Born charges in e, as means over directions: Cu +0.95 (principal values −0.02, +1.22 and +1.65), N1 +1.66 (principal values −0.40, −0.22 and +5.58), N2 −1.30 (principal values −3.29, −0.48 and −0.13)."]}, "run_times": {"this_calculation": ["Our DFT code, r²SCAN single point (16 atoms, 108 k-points): 6 s on 4 vCPUs (AMD EPYC).", "Our DFT code, r²SCAN DFPT permittivity and Born charges with their ground state (16 atoms, 108 k-points, 576-point k-mesh for the field's response in a reduced basis): 3.3 min on 16 vCPUs (AMD EPYC).", "Together these used 54 vCPU-minutes."]}}